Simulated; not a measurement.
{"formula": "Y2MnNi4Ge3", "space_group": "P-4m2", "property": "plasma frequency and Fermi velocity", "method": {"name": "r²SCAN", "program": "The DFT code and BoltzTraP2 26.3.1", "known_error": "In our tests on 28 metals, its plasma frequencies missed the measured ones by 13% in the median and were mostly too high, most of all in the magnets Fe and FeSn, at 1.7 and 2.6 times the measured."}, "notes": ["BoltzTraP2 interpolated the bands from 75 irreducible k-points. The sums over the Fermi surface are at 300 K, without spin–orbit coupling. The plasma frequency is Drude's, unscreened. All electrons are taken to have one mean free path λ, which isn't calculated. Correlations that make electrons heavier are left out.", "These are the figures of the magnetic order that is given, and can change much with that order.", "The remaining notes are on the crystal's structure and ground state.", "r²SCAN can give a metal moments that are too large, or that the real one lacks, and can choose the wrong order."], "caution": "The crystal's structure or ground state is in some doubt; see the notes after the results.", "structure": {"cell": {"a": 4.019, "c": 9.775}, "sites": [["Y", "2g", 0, 0.5, 0.256], ["Mn", "1a", 0, 0, 0], ["Ni", "1c", 0.5, 0.5, 0.5], ["Ni", "1d", 0, 0, 0.5], ["Ni", "2g", 0, 0.5, 0.8676], ["Ge", "1b", 0.5, 0.5, 0], ["Ge", "2g", 0, 0.5, 0.6298]], "relaxed_in": "r²SCAN", "starting_structure": "a calculated one from the Alexandria database"}, "values": {"plasma_frequency_eV": 2.75, "rms_fermi_velocity_1e5_m_per_s": 2.72, "resistivity_times_mean_free_path_1e-16_ohm_m2": 18.9, "lowest_plasma_frequency_eV": 1.54, "highest_plasma_frequency_eV": 3.19, "resistivity_times_mean_free_path_along_best_axis_1e-16_ohm_m2": 14.2, "resistivity_times_mean_free_path_along_worst_axis_1e-16_ohm_m2": 55.0}, "ground_state": {"method": "r²SCAN", "program": "dft", "energy_above_hull_meV_per_atom": 26, "magnetic_order": "antiferromagnetic"}, "notes_on_the_results": {"notes": ["The plasma frequency is 3.19 eV in the ab plane and 1.54 along c, with a root mean square of 2.75. On their own k-mesh, these sums have 0.62 states per eV and atom at the Fermi level.", "The resistivity times λ is 14.2 × 10⁻¹⁶ Ω m² in the ab plane and 55.0 along c, with a harmonic mean of 18.9.", "The remaining notes are on the crystal's structure and ground state.", "Against the structure on which the magnetic orders were first compared, the lowest one's relaxation strains the crystal by up to 2.5% and shifts atoms by up to 0.05 Å."]}, "run_times": {"this_property": ["r²SCAN single point with band energies, 3 runs (20 atoms, 400 k-points, spin-polarised): from 64 s (bands at 39 k-points) to 3.7 min (bands at 320 k-points) on 16 vCPUs (AMD EPYC), summing to 6.2 min.", "BoltzTraP2, band interpolation and Boltzmann transport, 2 runs (20 atoms, 24 bands): 5 s (39 irreducible k-points) and 5 s (75 irreducible k-points) on 4 vCPUs (AMD EPYC).", "Together these used 99 vCPU-minutes."]}}